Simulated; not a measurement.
{"formula": "Hf2AlSn3", "space_group": "Amm2", "property": "Mössbauer parameters", "of": {"nucleus": "119Sn"}, "method": {"name": "r²SCAN", "program": "dft", "known_error": "In our tests its isomer shifts missed 27 measured ones by 0.12 mm/s on average, and its splittings were typically a quarter off, and too large for tin(II)."}, "notes": ["The parameters are for atoms at rest. Velocities are for the γ ray of 23.87 keV. The splitting has the sign of eQVzz, for the excited level's tabulated quadrupole moment Q of −132 mb (Stone, IAEA, INDC(NDS)-0833, 2021). A site's number counts its element's sites in the structure's order.", "The isomer shift is against CaSnO₃ or SnO₂, from the density at the nucleus by a straight line that is fitted to the measured shifts of 27 sites. How well it ranks similar crystals hasn't been tested.", "Spin–orbit coupling is left out, which can move the gradients at and beside Hf and Sn. In our tests it moved some heavy elements' by next to nothing, and Bi's in Bi₂Se₃ by over half."], "structure": {"cell": {"a": 4.109, "b": 4.034, "c": 15.442}, "sites": [["Hf", "2a", 0, 0, 0], ["Hf", "2b", 0.5, 0, 0.2046], ["Al", "2a", 0, 0, 0.3504], ["Sn", "2a", 0, 0, 0.6722], ["Sn", "2b", 0.5, 0, 0.5323], ["Sn", "2b", 0.5, 0, 0.8537]], "relaxed_in": "r²SCAN", "starting_structure": "a guess, made by putting other elements into a structure that a learned potential had relaxed, and scaling its cell"}, "values": {"sites": {"Sn1": {"isomer_shift_mm_per_s": 1.98, "quadrupole_splitting_mm_per_s": -2.02, "Vzz_1e21_V_per_m2": 24.3, "asymmetry": 0.18, "Vzz_axis": "along c"}, "Sn2": {"isomer_shift_mm_per_s": 1.99, "quadrupole_splitting_mm_per_s": -2.16, "Vzz_1e21_V_per_m2": 25.9, "asymmetry": 0.2, "Vzz_axis": "along c"}, "Sn3": {"isomer_shift_mm_per_s": 1.75, "quadrupole_splitting_mm_per_s": 0.35, "Vzz_1e21_V_per_m2": -4.19, "asymmetry": 0.02, "Vzz_axis": "along c"}}, "mean_isomer_shift_mm_per_s": 1.91}, "ground_state": {"method": "r²SCAN", "program": "dft", "energy_above_hull_meV_per_atom": 45, "magnetic_order": "none"}, "notes_on_the_results": {"notes": ["By Löwdin's projections, Sn1's valence shell holds 1.33 s and 2.75 p electrons, of which the p orbital along the axis of Vzz holds 0.74 electrons, and the two across it 1.00 each on average; Sn2's valence shell holds 1.33 s and 2.74 p electrons, of which the p orbital along the axis of Vzz holds 0.73 electrons, and the two across it 1.01 each on average; Sn3's valence shell holds 1.25 s and 2.77 p electrons, of which the p orbital along the axis of Vzz holds 0.98 electrons, and the two across it 0.90 each on average. These counts move charge from anions to cations, so they compare only between sites with like neighbours, and to about 0.03 electron. In our tests such counts followed large changes of a gradient, but not always those of about 10%. In a few test crystals an s electron was worth about +3.6 mm/s of shift, and a p electron −0.4."]}, "run_times": {"this_property": ["r²SCAN single point with electric field gradients, 2 runs (6 atoms): 20 s (1,728 k-points) and 25 s (2,940 k-points) on 16 vCPUs (AMD EPYC).", "r²SCAN single point (6 atoms, 672 k-points): 48 s on 4 vCPUs (AMD EPYC).", "Together these used 15 vCPU-minutes."]}}